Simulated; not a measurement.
{"formula": "La2Be2O5", "space_group": "C2/c", "property": "elastic stiffness", "method": {"name": "r²SCAN, from the stresses under strains of about 1% with the atoms relaxed, at 0 K", "program": "dft", "known_error": "In our tests of r²SCAN on semiconductors and insulators without moments, the bulk modulus was typically 6% from the measured one (167 crystals), and the shear modulus 4%, mostly too high (57)."}, "notes": ["The constants are the independent ones, in Voigt's notation, with x along a and y in the plane of a and b.", "The first three moduli are a polycrystal's, as Hill's means of Reuss's and Voigt's bounds, and they give the sound speeds and the Debye temperature. The hydrostatic bulk modulus is a single crystal's, in the limit of zero pressure. The minimum conductivity is Cahill's estimate of what vibrations alone would carry in the same solid fully disordered, at high temperature, and isn't the crystal's.", "An elastically stable crystal can still have unstable vibrations.", "The remaining notes are on the crystal's structure and ground state.", "The gap in r²SCAN is typically 20 to 30% too narrow, by our tests."], "values": {"bulk_modulus_GPa": 153, "shear_modulus_GPa": 82.4, "young_modulus_GPa": 210, "poisson_ratio": 0.27, "elastically_stable": true, "elastic_constants_GPa": {"C11": 255, "C12": 86.0, "C13": 103, "C22": 307, "C23": 89.9, "C33": 291, "C44": 75.0, "C55": 89.6, "C66": 73.2, "C15": -40.4, "C25": -16.4, "C35": -9.4, "C46": -21.3}, "density_g_per_cm3": 6.07, "hydrostatic_bulk_modulus_GPa": 150, "bulk_modulus_bounds_GPa": [150, 157], "shear_modulus_bounds_GPa": [79.0, 85.8], "universal_anisotropy_index": 0.48, "bulk_over_shear_modulus": 1.86, "young_moduli_along_x_y_z_GPa": [195, 266, 237], "linear_compressibilities_along_x_y_z_per_TPa": [2.76, 2.03, 1.89], "longitudinal_sound_speed_km_per_s": 6.58, "transverse_sound_speed_km_per_s": 3.68, "mean_sound_speed_km_per_s": 4.1, "debye_temperature_K": 542, "minimum_lattice_thermal_conductivity_W_per_m_K": 1.5}, "measured": ["Measured: density 6.061 g/cm³ (monoclinic, single crystal, X-ray density, X-ray diffraction).", "Measured: density 6.061 g/cm³ (monoclinic, single crystal)."], "structure": {"cell": {"a": 7.533, "b": 7.35, "c": 7.432, "beta": 91.55}, "sites": [["La", "8f", 0.2369, 0.4646, 0.6957], ["Be", "8f", 0.0306, 0.2175, 0.9696], ["O", "4a", 0, 0, 0], ["O", "4c", 0.25, 0.25, 0], ["O", "4e", 0, 0.7492, 0.25], ["O", "8f", 0.0982, 0.3434, 0.4167]], "relaxed_in": "r²SCAN", "starting_structure": "a calculated one from the Materials Project"}, "ground_state": {"method": "r²SCAN", "program": "dft", "energy_above_hull_meV_per_atom": 10, "magnetic_order": "none"}, "run_times": {"this_property": ["r²SCAN relaxation in a fixed cell for the elastic constants, 5 runs (18 atoms, 96 k-points): from 7 s (3 steps) to 18 s (5 steps) on 16 vCPUs, summing to 54 s.", "r²SCAN relaxation in a fixed cell for the elastic constants (18 atoms, 96 k-points, 5 steps): 41 s on 4 vCPUs (Intel Xeon Platinum 8375C).", "r²SCAN relaxation in a fixed cell for the elastic constants, 3 runs (18 atoms, 96 k-points, 5 steps): 4 s each on one H100 GPU, summing to 11 s.", "Together these used 17 vCPU-minutes and 11 s of an H100."]}}